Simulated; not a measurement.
{"formula": "Pd5InP", "space_group": "P4/mmm", "property": "surface energy and work function", "of": {"face": "(1 1 2)", "termination": "2 Pd, with PdInP at 0.21 Å beneath it as cut"}, "method": {"name": "r²SCAN on a slab", "program": "dft", "known_error": "In our r²SCAN tests, work functions were 0.2 eV too low on average and up to 0.7 (37 faces of 16 crystals), and five elements' mean surface energies within 21% of measurement; compounds' are untested."}, "notes": ["The surface stress is rough: in our test on one face of a metal, it went from 0.8 to 1.9 N/m with the mesh and the thickness.", "The cut breaks 20.1 Pd–Pd (2.79 to 2.87 Å), 12.0 Pd–In (2.79 to 2.87 Å) and 8.0 Pd–P (2.42 Å) bonds per nm², for the two new faces together.", "The slab is bare and stoichiometric. A learned potential (PET-OMat) chose its cut and starting positions, from which r²SCAN relaxed it. A reconstruction may have been missed, and no other thickness was tried."], "values": {"surface_energy_J_per_m2": 1.37, "work_function_eV": 4.74, "tensile_surface_stress_averaged_over_directions_N_per_m": 1.9, "outer_atoms_move_out_from_slab_middle_A": {"Pd": -0.08}}, "structure": {"cell": {"a": 3.948, "c": 6.962}, "sites": [["Pd", "1a", 0, 0, 0], ["Pd", "4i", 0, 0.5, 0.2988], ["In", "1c", 0.5, 0.5, 0], ["P", "1b", 0, 0, 0.5]], "relaxed_in": "r²SCAN", "starting_structure": "a calculated one from the Materials Project", "slab": {"atoms": 35, "thickness_A": 10.9, "surface_cell": {"a": 5.58, "b": 8.92, "gamma": 90.0}}}, "ground_state": {"method": "r²SCAN", "program": "dft", "energy_above_hull_meV_per_atom": 0, "magnetic_order": "none"}, "run_times": {"this_property": ["The learned potential PET-OMat, first guess at the structure, which DFT may not use (7 atoms): 9 s on 4 vCPUs (AMD EPYC).", "The learned potential PET-OMat, screening and relaxations of candidate slabs, 3 runs (at most 112 atoms): from 34 s (1 face) to 3.4 min (13 faces) on 16 vCPUs (AMD EPYC), summing to 4.7 min.", "r²SCAN relaxation in a fixed cell, 4 runs (cell with vacuum): from 39 s (28 atoms, 49 k-points, 5 steps) to 2.0 min (56 atoms, 30 k-points, 4 steps) on 16 vCPUs (Intel Xeon), summing to 4.8 min.", "r²SCAN single point, 6 runs: from 15 s (28 atoms, 100 k-points, cell with vacuum) to 1.9 min (56 atoms, 56 k-points, cell with vacuum) on 16 vCPUs, summing to 5.8 min.", "r²SCAN single point, 2 runs (7 atoms): 66 s (1,904 k-points) and 1.7 min (2,100 k-points) on 4 vCPUs (Intel Xeon).", "Together these used 4.3 vCPU-hours.", "These runs were for 4 cuts of its faces together."]}}